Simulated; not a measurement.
{"formula": "C4H10DyN3O12", "space_group": "P-1", "property": "band gap", "method": {"name": "HSE06, without phonons or spin–orbit coupling", "program": "our DFT code", "known_error": "In our tests on crystals other than halides to which it gave 4 to 6 eV, HSE06 missed 14 measured band gaps by 0.4 eV on average, nearly always too narrow, and 28 edges of absorption by as much, either way."}, "notes": ["The nitrate ion also absorbs light near 4.1 eV, by an excitation within the ion, which a band gap leaves out (in water at 303 nm: Holliman et al., 2017, Sci. Rep. 7, 11105).", "Real 4f levels can lie within the gap, and absorb light below it.", "Coordinates of k are in the reciprocal axes of the conventional cell.", "The remaining notes are on the crystal's structure and ground state.", "Dy is calculated as trivalent, with its 4f electrons held in the core, so their moment and levels are left out. Its PAW file is pslibrary's, regenerated with an added f projector that was set by agreement with VASP."], "structure": {"cell": {"a": 7.871, "b": 8.675, "c": 9.564, "alpha": 66.84, "beta": 89.26, "gamma": 71.39}, "sites": [["Dy", "2i", 0.0909, 0.4798, 0.2567], ["C", "2i", 0.0968, 0.7416, 0.4406], ["C", "2i", 0.1117, 0.1908, 0.0881], ["C", "2i", 0.1715, 0.8892, 0.4195], ["C", "2i", 0.195, -0.0086, 0.1414], ["O", "2i", 0.0145, 0.2791, 0.465], ["O", "2i", 0.0173, 0.2708, 0.9597], ["O", "2i", 0.1422, 0.2614, 0.1723], ["O", "2i", 0.1539, 0.6502, 0.3648], ["O", "2i", 0.205, 0.3439, 0.6958], ["O", "2i", 0.2133, 0.5057, 0.8167], ["O", "2i", 0.2648, 0.8293, 0.8188], ["O", "2i", 0.3394, 0.5133, 0.1199], ["O", "2i", 0.3638, 0.2909, 0.4231], ["O", "2i", 0.4349, 0.9572, 0.6684], ["O", "2i", 0.4716, 0.8917, 0.9124], ["O", "2i", 0.4555, 0.387, 0.7323], ["N", "2i", 0.2928, 0.9066, 0.2989], ["N", "2i", 0.2938, 0.4106, 0.7493], ["N", "2i", 0.3894, 0.8907, 0.8039], ["H", "2i", 0.0623, 1.0166, 0.3869], ["H", "2i", 0.0911, 0.934, 0.1384], ["H", "2i", 0.2459, 0.86, 0.5278], ["H", "2i", 0.2912, 0.9621, 0.0643], ["H", "2i", 0.3098, 0.6033, 0.0146], ["H", "2i", 0.3367, 0.2224, 0.5233], ["H", "2i", 0.3725, 0.9796, 0.3056], ["H", "2i", 0.3824, 0.7824, 0.3155], ["H", "2i", 0.43, 0.5384, 0.1685], ["H", "2i", 0.4413, 0.2018, 0.3889]], "relaxed_in": "r²SCAN+rVV10", "starting_structure": "a measured one from the Crystallography Open Database"}, "values": {"band_gap_eV": 5.19, "gap_type": "direct", "valence_top_at": "zone-boundary point k = (0.5, 0.5, 0.5)", "conduction_bottom_at": "zone-boundary point k = (0.5, 0.5, 0.5)", "least_direct_gap_eV": 5.19}, "ground_state": {"method": "r²SCAN+rVV10", "program": "our DFT code", "energy_above_hull_meV_per_atom": 349, "band_gap_eV": 3.67, "magnetic_order_without_4f_moments": "none"}, "notes_on_the_results": {"notes": ["The valence bands are as high at the zone-boundary point k = (0, 0.5, 0.5), to within 0.01 eV.", "The remaining notes are on the crystal's structure and ground state.", "Its volume ends 5% smaller than in the measured structure from which it began. The calculation leaves out thermal and zero-point expansion."]}, "run_times": {"this_property": ["Our DFT code, HSE06 single point with band energies (60 atoms, 12 k-points, bands at 6 k-points): 9.3 min on 16 vCPUs (AMD EPYC)."]}}